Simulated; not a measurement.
{"formula": "Zr3PbO", "space_group": "Cmcm", "property": "surface energy and work function", "of": {"face": "(1 3 0)", "termination": "Pb, with 3 Zr at 0.34 Å beneath it as cut"}, "method": {"name": "r²SCAN on a slab", "program": "dft", "known_error": "In our r²SCAN tests, work functions were 0.2 eV too low on average and up to 0.7 (37 faces of 16 crystals), and five elements' mean surface energies within 21% of measurement; compounds' are untested."}, "notes": ["The surface stress is rough: in our test on one face of a metal, it went from 0.8 to 1.9 N/m with the mesh and the thickness.", "The slab is bare and stoichiometric. A learned potential (PET-OMat) chose its cut and starting positions, from which r²SCAN relaxed it. A reconstruction may have been missed, and no other thickness was tried.", "The values leave out spin–orbit coupling."], "structure": {"cell": {"a": 3.583, "b": 11.523, "c": 9.04}, "sites": [["Zr", "4c", 0, 0.0422, 0.25], ["Zr", "8f", 0, 0.3748, 0.0385], ["Pb", "4c", 0, 0.7514, 0.25], ["O", "4a", 0, 0, 0]], "relaxed_in": "r²SCAN", "starting_structure": "a calculated one from the Open Quantum Materials Database", "slab": {"atoms": 40, "thickness_A": 10.5, "surface_cell": {"a": 7.88, "b": 9.04, "gamma": 90.0}}}, "values": {"surface_energy_J_per_m2": 1.02, "work_function_eV": 3.73, "tensile_surface_stress_averaged_over_directions_N_per_m": 2.5, "outer_atoms_move_out_from_slab_middle_A": {"Pb": 0.25}}, "ground_state": {"method": "r²SCAN", "program": "dft", "energy_above_hull_meV_per_atom": 120, "magnetic_order": "none"}, "notes_on_the_results": {"notes": ["The cut breaks 25.3 Zr–Zr (2.97 to 3.58 Å), 11.2 Zr–Pb (2.98 to 3.35 Å) and 5.6 Zr–O (2.33 Å) bonds per nm², besides 1.4 Pb–Pb (3.58 Å) contacts, for the two new faces together."]}, "run_times": {"this_property": ["The learned potential PET-OMat, first guess at the structure, which DFT may not use (10 atoms): 6 s on 4 vCPUs (AMD EPYC).", "The learned potential PET-OMat, screening and relaxations of candidate slabs, 3 runs (at most 112 atoms): from 38 s (1 face) to 3.5 min (14 faces) on 16 vCPUs (AMD EPYC), summing to 4.8 min.", "r²SCAN relaxation in a fixed cell, 4 runs (cell with vacuum): from 36 s (30 atoms, 44 k-points, 6 steps) to 84 s (20 atoms, 66 k-points, 5 steps) on 16 vCPUs (Intel Xeon), summing to 4.0 min.", "r²SCAN single point, 5 runs: from 27 s (10 atoms, 1,152 k-points) to 2.1 min (30 atoms, 96 k-points, cell with vacuum) on 16 vCPUs (Intel Xeon), summing to 5.7 min.", "r²SCAN single point, 2 runs (10 atoms): 39 s (1,152 k-points) and 96 s (1,050 k-points) on 4 vCPUs.", "Together these used 4.0 vCPU-hours.", "These runs were for 4 cuts of its faces together."]}}